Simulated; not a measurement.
{"formula": "CsSnSe3", "space_group": "P-1", "property": "point defect", "of": {"defect": "F on Se's site", "site": ["Se", "2i", 0.3358, 0.2091, 0.9476]}, "method": {"name": "r²SCAN+rVV10 supercell at one k-point, searched from several starting structures in PBEsol, corrected for its size, and set against HSE06's band edges", "program": "VASP 6.6.1, with our DFT code for the band edges and the permittivity, and pydefect 0.10.1 for the correction"}, "notes": ["Charges from +1 to −1 were calculated, in a supercell of 50 atoms whose images lie 12.0 Å apart. There, at one mean-value k-point, away from Γ, VASP relaxed 14 defect structures with PBEsol, and then, with r²SCAN+rVV10, the best at each charge that the defect held. A relaxation stops, often at its first step in the second functional, once it is predicted to gain under 4 meV more in the first or 8 meV in the second, and that gain is counted. One that runs out of steps may have up to 50 meV left. The size correction (after Kumagai and Oba) uses a static permittivity of 6.0 to 12.9 by axis. Of three sites it is on the one that is lowest at a charge of +1, by 0.06 and 0.29 eV in PBEsol. Its other charges were started only there, and on another site its levels may differ.", "Only the nearest neighbours are listed, so longer bonds may be left out.", "The remaining notes are on the crystal's structure and ground state.", "The gap in r²SCAN+rVV10 is typically 20 to 30% too narrow, by our tests."], "caution": "Some of these results are doubtful; see the notes after them.", "values": {"host_band_gap_eV": 1.89, "stable_charges": [1, -1], "further_charges_may_be_stable": true, "transition_levels": [{"charges": "+1/-1", "above_valence_band_eV": 1.52, "below_conduction_band_eV": 0.37}], "formation_energy_with_fermi_level_at_valence_band_top_eV": {"+1": -0.24, "-1": 2.81}, "formation_energy_with_fermi_level_in_mid_gap_eV": 0.71, "growth_for_these_energies": {"favours_the_defect": "most", "chemical_potentials_from_elements_at_0_K_eV": {"F": -3.56, "Se": -0.15}, "in_equilibrium_with": ["solid Cs₂Sn₂Se₅ (structure by analogy)", "solid SnSe₂ from the Materials Project", "solid Cs₂SnF₆ from the Materials Project"]}}, "structure": {"cell": {"a": 7.13, "b": 7.112, "c": 8.08, "alpha": 93.55, "beta": 115.83, "gamma": 109.27}, "sites": [["Cs", "2i", 0.231, 0.1892, 0.3693], ["Sn", "2i", 0.2236, 0.5143, 0.9271], ["Se", "2i", 0.1851, 0.6228, 0.6148], ["Se", "2i", 0.228, 0.6986, 0.2115], ["Se", "2i", 0.3358, 0.2091, 0.9476]], "relaxed_in": "r²SCAN+rVV10", "starting_structure": "a calculated one from the Materials Project"}, "ground_state": {"method": "r²SCAN+rVV10", "program": "our DFT code", "energy_above_hull_meV_per_atom": 0, "magnetic_order": "none"}, "notes_on_the_results": {"notes": ["Aligned by the mean electrostatic potential, HSE06's valence-band top lies 0.33 eV below r²SCAN+rVV10's, and its conduction-band bottom 0.23 eV above r²SCAN+rVV10's, whose gap is 1.33 eV with the supercell's settings. These values leave out spin–orbit coupling, which hardly changes the ground state's gap. Unless it is said below, a deep level stays put while those edges move, so its depth changes by that edge's shift.", "The level (+1/−1) takes more than one electron at once, but there the charge 0 lies 0.04 eV higher with its electron self-trapped (and its self-interaction taken out), so near that a negative U isn't shown.", "At a charge of +1, it has 1 Sn at 2.02 Å, where Se had 2 Sn at 2.54 to 2.77 Å (of which 1 Sn is now 3.38 Å away), and lies 0.8 Å off the site. At a charge of −1, it has 1 Sn at 2.07 Å, where Se had 2 Sn at 2.54 to 2.77 Å (of which 1 Sn is now 2.81 Å away), and lies 1.0 Å off the site.", "The following capture's numbers are only for information, and aren't settled, since one of its two states is never stable. At a charge of 0 the defect can capture a hole from the valence-band top, which frees 1.57 eV. The atoms then move, by 9.4 amu^½ Å in mass-weighted distance, and give 0.61 eV to phonons, so the emission peaks at 0.95 eV. Of that relaxation, 0.13 eV is the correction for the cell's size, mostly for the ions' polarisation beyond it. The motion and its forces are only those within the cell. By the forces that set off that motion, the phonons' mean energy is 16 meV, and so the Huang–Rhys factor is 39. That makes the band 0.23 eV wide at half its height in the cold, and 0.43 eV at 300 K. The two states' parabolas cross 0.37 eV up, which is the classical barrier to capture without light. Any error in HSE06's gap passes into these energies. This capture is at the level (+1/0), 1.57 eV above the valence-band top and 0.32 eV below the conduction-band bottom. That isn't among the levels above, since the state at a charge of 0 misses being stable by 0.04 eV where it comes nearest. In that state the electron traps itself. 26% of its orbital is on one Sn, with 44% in all on three Se nearby. The Sn's 4 bonds to Se, of 2.52 to 2.57 Å, lengthen by between 0.09 and 0.17 Å. The Sn moves 0.33 Å relative to those neighbours.", "With the Fermi level at the valence-band top, the formation energy is 1.33 eV at a charge of 0. By these runs that charge is never stable.", "F₂ is taken as no richer than at 1000 K and 1 bar, and all else is at 0 K. With the Fermi level less than 0.24 eV above the valence-band top its energy is below zero, so it would form until it had pushed the Fermi level back."], "on_the_method": {"known_error": "Twenty donors' levels were 0.15 eV from measured ones on average, but the seven deeper than 0.1 eV were 0.4 off and the worst 1.4; formation energies were 0.5 eV off for Schottky and Frenkel pairs, nearly all in halides, and a like calculation of neutral oxygen vacancies was 0.8 eV off."}}, "run_times": {"this_property": ["Our DFT code, r²SCAN single point, 2 runs (10 atoms): 12 s (36 k-points) and 38 s (144 k-points) on 4 vCPUs (Intel Xeon 6975P-C).", "Our DFT code, r²SCAN single point with band energies, 4 runs (10 atoms): from 12 s (36 k-points, bands at 15 k-points) to 54 s (36 k-points, bands at 146 k-points) on 4 vCPUs (Intel Xeon), summing to 2.1 min.", "Our DFT code, HSE06 single point with band energies (10 atoms, 48 k-points, bands at 1 k-point): 1.9 min on 32 vCPUs (AMD EPYC).", "Our DFT code, r²SCAN DFPT Γ-point phonons, permittivity and Born charges with their ground state (10 atoms, 48 k-points, further k-points of its own for the field's response): 4.0 min on 4 vCPUs (AMD EPYC 9R45).", "pydefect, finite-size charge corrections, 20 runs: 2 to 4 s each on 4 vCPUs (AMD EPYC), summing to 52 s.", "Its runs, timed or not, include those on the perfect crystal, and any on an element, but not those behind its hull of competing phases."]}}